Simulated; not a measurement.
{"formula": "CePt", "space_group": "Cmcm", "property": "a structure, formation energy and energy above competing phases from up to four learned potentials", "method": {"name": "a look by learned potentials, starting from the crystal as relaxed in r²SCAN", "program": "UPET 0.3.1; MACE 0.3.16; ASE 3.30", "run_in": "the learned potential PET-OMATPES", "as_run": ["Learned potentials relaxed the crystal again, with its symmetry kept, so the structure and all values here come from their relaxations and not from DFT's. They give no moments and no gap. This is PET-OMATPES's structure."], "in_general": "Up to four learned potentials, and not DFT, relax the crystal, its elements and its likeliest competing phases: PET-MAD 1.6 and PET-OMATPES, which learned r²SCAN, and PET-OMat and MACE-MPA-0, which learned PBE. The first that suits it gives the values. None has dispersion or tells magnetic orders apart. For nine in ten dense, nonmagnetic crystals, volume was within 1% of r²SCAN's, and energy above competing phases within 25 meV per atom. ASE relaxes each structure, and our own scripts compare their energies. A gas is taken as a solid, with a fixed correction to r²SCAN's gas in the potentials that learned that functional."}, "notes": ["potential | learned from | space group | volume (Å³ per atom) | formation energy (eV per atom) | height above the lowest mixture (meV per atom) | height above the formula's lowest other listed structure (meV per atom)", "PET-MAD is left out, since it didn't learn Ce soundly.", "Fixed settings of the potentials' relaxations of a crystal and its competing phases, unless a run says otherwise: BFGS moves the atoms and the cell together, in steps of up to 0.15 Å, until the forces are under 0.003 eV/Å or ten energies in a row lie within 0.04 meV per atom. It stops after 300 steps, or fewer in a cell of over 20 atoms, and has then settled only if its energy moved by under 2 meV per atom in the last fifth of those steps."], "values": {"volume_in_a_learned_potential_at_its_own_relaxed_structure_in_Å³_per_atom": 24.13, "formation_energy_in_a_learned_potential_at_its_own_relaxed_structures_in_eV_per_atom": -1.226, "energy_above_competing_phases_in_a_learned_potential_at_its_own_relaxed_structures_in_meV_per_atom": -86}, "structure": {"cell": {"a": 3.899, "b": 11.183, "c": 4.423}, "sites": [["Ce", "4c", 0, 0.1367, 0.25], ["Pt", "4c", 0, 0.4077, 0.25]], "relaxed_in": "r²SCAN", "starting_structure": "a measured one from the Crystallography Open Database"}, "notes_on_the_results": {"notes": ["Learned potentials relaxed the crystal again, with its symmetry kept, so the structure and all values here come from their relaxations and not from DFT's. They give no moments and no gap. This is PET-OMATPES's structure.", "Relaxed CePt: space group Cmcm, 4 atoms in the primitive cell, 24.13 Å³ per atom, 11.53 g/cm³", "{\"group\": \"Cmcm\", \"cell\": {\"a\": 3.905, \"b\": 11.113, \"c\": 4.449}, \"sites\": [[\"Ce\", \"4c\", 0, 0.1366, 0.25], [\"Pt\", \"4c\", 0, 0.4087, 0.25]]}", "Neighbours: Ce has 7 Pt (4 at 3.00, 1 at 3.02 and 2 at 3.20 Å) and 8 Ce (2 at 3.76, 4 at 3.89 and 2 at 3.91 Å). Pt has 7 Ce (4 at 3.00, 1 at 3.02 and 2 at 3.20 Å) and 2 Pt at 3.01 Å.", "PET-OMATPES | r²SCAN | Cmcm | 24.13 | −1.226 | −86 | −11", "PET-OMat | PBE | Cmcm | 23.60 | −1.080 | −74 | −9", "MACE-MPA-0 | PBE | Cmcm | 23.62 | −1.085 | −74 | −12", "Each potential's energies are on its own scale. It relaxed the elements too, and the listed phases that were likeliest to compete: 3 compounds of other formulas and one other structure of this formula. In PET-OMATPES the energy above these competing phases is −86 meV per atom, which is the height above the mixture.", "In each potential, the lowest mixture is 56% Ce₅Pt₄ (structure by analogy, space group Pnma) and 44% Ce₃Pt₄ (from the Materials Project, space group R-3), by atoms. In each potential, the formula's lowest other listed structure is CePt (structure by analogy, space group Pnma).", "Relaxing the crystal took 12 steps in PET-OMATPES (from PET-OMat's result), 17 steps in PET-OMat and 17 steps in MACE-MPA-0."]}, "run_times": {"this_calculation": ["The learned potentials MACE-MPA-0, PET-OMat and PET-OMATPES, relaxation in each, 8 runs: from 12 s (1 atom) to 70 s (36 atoms) on 4 vCPUs (AMD EPYC), summing to 5.0 min.", "The learned potentials MACE-MPA-0, PET-MAD, PET-OMat and PET-OMATPES, relaxation in each (1 atom): 28 s on 4 vCPUs (AMD EPYC).", "Together these used 22 vCPU-minutes."]}}